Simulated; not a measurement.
{"formula": "TaFe4", "space_group": "I4/m", "property": "magnetic moments under pressure", "method": {"name": "r²SCAN, from cells of slightly less and more volume with the shape and atoms relaxed, at 0 K", "program": "dft", "known_error": "In our tests of r²SCAN on three strongly magnetic metals, the net moment's fall with pressure was within 12% of the measured one in two of them, but three times too small in YFe₂, and in 29 crystals whose d ln m/d ln V was 1 or more, another meta-GGA found no magnetic order in half, and typically differed by a factor of two in the rest."}, "notes": ["The values leave out spin–orbit coupling.", "The remaining notes are on the crystal's structure and ground state.", "r²SCAN puts the magnetic metals Cr, Fe and Co too low in energy beside many of their compounds, so one that has been made can seem unstable, most of all where that element is among its competing phases.", "r²SCAN can give a metal moments that are too large, or that the real one lacks, and can choose the wrong order."], "structure": {"cell": {"a": 6.508, "c": 3.013}, "sites": [["Ta", "2a", 0, 0, 0], ["Fe", "8h", 0.1892, 0.3963, 0]], "relaxed_in": "r²SCAN", "starting_structure": "a calculated one from the Alexandria database"}, "values": {"log_moment_slope_with_log_volume": 0.98, "hydrostatic_bulk_modulus_GPa": 180}, "ground_state": {"method": "r²SCAN", "program": "dft", "energy_above_hull_meV_per_atom": 43, "magnetic_order": "ferrimagnetic"}, "notes_on_the_results": {"notes": ["With 2% less and more volume (steps of 0.02 in ln V), and the shape and atoms relaxed, in the same magnetic order, the pressure changes by +3.82 and −3.37 GPa, which is a bulk modulus of 180 GPa. Each 1% of volume changes a by 0.28% and c by 0.44%.", "The integral of the spin density's size, which is 2.32 μB per atom, changes by −1.89% when squeezed and by +2.02% when stretched, so d ln m/d ln V is 0.98. The net moment changes by −0.103 and +0.120 μB per formula unit."]}, "run_times": {"this_property": ["r²SCAN relaxation in a fixed cell, 5 runs (5 atoms, 1,536 k-points, spin-polarised): from 6 s (1 step) to 18 s (3 steps) on 16 vCPUs, summing to 54 s."]}}